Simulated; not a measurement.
{"formula": "NaH3Se2O6", "space_group": "P2_1/c", "property": "relaxed structure and ground state", "method": {"name": "PBE", "program": "VASP 6.6.1", "in_general": "The crystal is relaxed with density functional theory in VASP, a plane-wave PAW code, using PBE, a GGA functional, with spin. DFT starts from a learned potential's guess (PET-MAD or PET-OMat) where that lies near the starting structure, and from the starting structure too where the guess goes far. A few collinear magnetic orders are tried wherever a moment survives, and the relaxation keeps the starting symmetry unless such an order lowers it. All this is at 0 K, for perfectly ordered crystals, without zero-point energy, spin–orbit coupling, a Hubbard U or long-range dispersion forces. VASP gives the energies, forces and stresses, and our own optimiser moves the atoms and the cell, with the stress corrected for the finite cutoff.", "caveats": ["In the real crystal, each H lies in one of two places at random. Here a third of them lie midway between those places, and the rest in one of them."]}, "values": {"volume_Å3_per_atom": 13.14, "density_g_per_cm3": 2.95, "formation_energy_eV_per_atom": -1.032, "band_gap_eV": 4.27, "least_direct_gap_eV": 4.39, "magnetic_order": "none"}, "structure": {"cell": {"a": 5.894, "b": 5.148, "c": 11.733, "beta": 117.66}, "sites": [["Na", "2a", 0, 0, 0], ["H", "2b", 0.5, 0, 0], ["H", "4e", 0.2769, 0.0448, 0.6643], ["Se", "4e", 0.3324, 0.6354, 0.8321], ["O", "4e", 0.1576, 0.7049, 0.1931], ["O", "4e", 0.3351, 0.6651, 0.4518], ["O", "4e", 0.3438, 0.2094, 0.6403]], "relaxed_in": "PBE", "starting_structure": "a calculated one from the Materials Cloud three-dimensional crystals database, as copied in the data set Massive Atomic Diversity", "before_relaxation": {"space_group": "P2_1/c", "cell": {"a": 5.742, "b": 4.739, "c": 11.572, "beta": 118.09}, "sites": [["Na", "2a", 0, 0, 0], ["H", "2b", 0.5, 0, 0], ["H", "4e", 0.2693, 0.029, 0.672], ["Se", "4e", 0.331, 0.6072, 0.8315], ["O", "4e", 0.1386, 0.7033, 0.1956], ["O", "4e", 0.3416, 0.6914, 0.4582], ["O", "4e", 0.3522, 0.2077, 0.6484]]}}, "notes_on_the_results": {"notes": ["Relaxed NaH₃Se₂O₆: space group P2_1/c, 24 atoms in the primitive cell, 13.14 Å³ per atom, 2.95 g/cm³", "Neighbours: Na has 6 O (4 at 2.44 and 2 at 2.52 Å) [NaO₆ octahedron, angles 82 to 98°]. H1 has 2 O at 1.22 Å (180° apart). H2 has 1 O at 1.03 Å, and faces 1 O at 1.58 Å (O–H···O 176°). Se has 3 O (1 at 1.68, 1 at 1.73 and 1 at 1.82 Å) [SeO₃ trigonal pyramid]. O1 has 1 H at 1.58 Å on another atom, 1 Se at 1.68 Å and 1 Na at 2.52 Å. O2 has 1 H at 1.22 Å, 1 Se at 1.73 Å and 1 Na at 2.44 Å. O3 has 1 H at 1.03 Å, 1 Se at 1.82 Å and 1 Na at 2.44 Å.", "Formation energy: −1.032 eV per atom, from bcc Na (space group Im-3m), H₂ molecules, trigonal Se (space group P3_121) and O₂ molecules.", "Magnetism: no moments survive from a start with parallel spins.", "Band gap (PBE): 4.27 eV, indirect, from Γ to a point near k = (0.5, 0.23, 0). The least direct gap is 4.39 eV, at a point near k = (0.5, 0.25, 0). Here k is in the reciprocal axes of the conventional cell."]}, "run_times": {"this_calculation": ["The learned potential PET-MAD, first guess at the structure, which DFT may not use (24 atoms): 14 s on 4 vCPUs (AMD EPYC).", "VASP, PBE single point, 2 runs (24 atoms): 34 s (18 k-points, spin-polarised, light settings) and 58 s (60 k-points) on 32 vCPUs (AMD EPYC).", "The learned potential PET-OMat, finite-difference Hessian to precondition DFT's relaxation, 2 runs (24 atoms): 11 to 17 s each on 4 vCPUs (AMD EPYC).", "VASP, PBE relaxation, 2 runs (24 atoms, 18 k-points): 49 s (3 steps) and 1.9 min (6 steps) on 32 vCPUs.", "VASP, PBE single point with band energies (24 atoms, 36 k-points, bands at 108 k-points): 2.5 min on 32 vCPUs (AMD EPYC).", "Together these used 3.6 vCPU-hours."]}}